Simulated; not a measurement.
{"formula": "CsNaAgI3", "space_group": "P2_1/m", "property": "Bader charges", "method": {"name": "r²SCAN+rVV10, with Bader's analysis of the density", "program": "our DFT code", "known_error": "In our tests on over 100 crystals, our DFT code's and VASP's mean charges of an element differed by 0.01 e in the median, and by about 0.3 e at most, in perchlorates, where our DFT code's match a calculation with all the electrons."}, "notes": ["Sites are numbered by element in the order of the structure's list, and are given only where an element's atoms differ by 0.05 e or more.", "A Bader charge is not an oxidation state: in a salt it's usually smaller, and in an alloy it also counts how the atoms share the space.", "Our own script averages the atoms' charges, and gives any maximum of the density on a bond between two like atoms of a non-metal or metalloid to those atoms.", "The values leave out spin–orbit coupling.", "The remaining notes are on the crystal's structure and ground state.", "r²SCAN+rVV10 puts Cu's and Ag's filled d levels too high, so such a compound's gap is typically 1 to 2 eV too narrow, and can close.", "With spin–orbit coupling a gap in r²SCAN+rVV10 is usually too narrow, so it needn't be nearer the real one than the gap without."], "values": {"mean_charges_e": {"Cs": 0.81, "Na": 0.87, "Ag": 0.3, "I": -0.66}, "charges_of_unlike_sites_e": {"I1": -0.69, "I2": -0.83, "I3": -0.46}, "mean_basin_volumes_Å3": {"Cs": 39.3, "Na": 10.3, "Ag": 22.6, "I": 52.4}}, "structure": {"cell": {"a": 10.084, "b": 4.647, "c": 10.644, "beta": 107.17}, "sites": [["Cs", "2e", 0.2033, 0.25, 0.2393], ["Na", "2e", 0.6579, 0.25, 0.1303], ["Ag", "2e", 0.0692, 0.25, 0.5852], ["I", "2e", 0.1127, 0.25, 0.8611], ["I", "2e", 0.5342, 0.25, 0.8249], ["I", "2e", 0.776, 0.25, 0.46]], "relaxed_in": "r²SCAN+rVV10", "starting_structure": "a calculated one from the Alexandria database"}, "ground_state": {"method": "r²SCAN+rVV10", "program": "our DFT code", "energy_above_hull_meV_per_atom": 19, "magnetic_order": "none"}, "notes_on_the_results": {"notes": ["The basins leave out 4% of the cell, where the density is under 0.001 electrons per bohr³."]}, "run_times": {"this_property": ["Our DFT code, r²SCAN+rVV10 single point with Bader charges (12 atoms, 80 k-points): 32 s on 16 vCPUs (Intel Xeon)."]}}